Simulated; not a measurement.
{"series": "recombinative desorption, as the site changes (reaction: Cl* + H* → HCl(g); crystal: InP; face: (110); cover of the other sites: none)", "what_changes": "the site", "about": "These values are gathered from the members' own records, and the series may have further members that aren't given here. A pair of members is compared in the methods that have both. The methods disagree on it if two put it in opposite orders, each by more than any stated margin, and it's otherwise too close to tell if one is within that margin. Signs are counted likewise. A percentage is null where the mean size is within the margin. Agreement between methods doesn't show that they're right.", "quantities": [{"quantity": "the barrier from the lowest earlier minimum on the surface to the saddle, in eV", "methods_and_checks": ["Plane-wave PAW DFT on slabs in the DFT code, with no zero-point terms. A learned potential proposed the structures, r²SCAN+rVV10 converged them, and any other method is a single point on those. This sort of step missed our check against measurements. Against 6 measured barriers to the desorption of H₂ from Si, Ge and diamond, and of HCl and HBr from Ge, with zero-point terms added and the lowest of our mechanisms for each, r²SCAN+rVV10 was off by 0.33 eV on average (15% of their mean size), and too high in 4. On the same structures the error was 0.34 eV (15%) in HSE06-D3(BJ), 0.43 eV (19%) in rev-vdW-DF2, 0.49 eV (21%) in RPBE. Of 8 differences over 0.3 eV between those cases, r²SCAN+rVV10 had the right sign in 8, and was off by 0.63 eV (39%) on average. Most of the references rest on desorption peaks with an assumed prefactor, and are uncertain by about 15%. The largest misses, on diamond, are each for one mechanism. RPBE has no dispersion term, so can put a state that dispersion binds, as it does a large adsorbed molecule, far too high. The methods' agreement is therefore also counted without it."], "members": [{"member": "at two bonded surface atoms (In–Cl and P–H)", "r²SCAN+rVV10": 1.35, "HSE06-D3(BJ)": 1.42, "rev-vdW-DF2": 1.28, "RPBE": 1.25, "ωB97M-V": 1.65}, {"member": "at two top atoms that face each other across a trough (In–Cl and P–H)", "note": "Its own record lists a doubt. Its saddle is very loose, or another motion's.", "r²SCAN+rVV10": 1.02, "HSE06-D3(BJ)": 1.02, "rev-vdW-DF2": 0.95, "RPBE": 0.88, "ωB97M-V": 1.02}], "agreement": {"margin": 0.03, "all methods but RPBE": {"on_each_member's_sign": {"agree": 2, "disagree": 0}, "on_each_pair's_order": {"agree": 1, "disagree": 0}}, "all methods": {"on_each_member's_sign": {"agree": 2, "disagree": 0}, "on_each_pair's_order": {"agree": 1, "disagree": 0}}, "HSE06-D3(BJ) against r²SCAN+rVV10": {"on_each_member's_sign": {"agree": 2, "disagree": 0}, "on_each_pair's_order": {"agree": 1, "disagree": 0}, "mean_difference": 0.035, "mean_absolute_difference_as_percent_of_the_mean_size": 3.0, "mean_absolute_difference_in_changes_between_members_as_percent_of_their_mean_size": 21.2}, "rev-vdW-DF2 against r²SCAN+rVV10": {"on_each_member's_sign": {"agree": 2, "disagree": 0}, "on_each_pair's_order": {"agree": 1, "disagree": 0}, "mean_difference": -0.07, "mean_absolute_difference_as_percent_of_the_mean_size": 5.9, "mean_absolute_difference_in_changes_between_members_as_percent_of_their_mean_size": 0.0}, "ωB97M-V against r²SCAN+rVV10": {"on_each_member's_sign": {"agree": 2, "disagree": 0}, "on_each_pair's_order": {"agree": 1, "disagree": 0}, "mean_difference": 0.15, "mean_absolute_difference_as_percent_of_the_mean_size": 12.7, "mean_absolute_difference_in_changes_between_members_as_percent_of_their_mean_size": 90.9}, "RPBE against r²SCAN+rVV10": {"on_each_member's_sign": {"agree": 2, "disagree": 0}, "on_each_pair's_order": {"agree": 1, "disagree": 0}, "mean_difference": -0.12, "mean_absolute_difference_as_percent_of_the_mean_size": 10.1, "mean_absolute_difference_in_changes_between_members_as_percent_of_their_mean_size": 12.1}}}, {"quantity": "the largest rise on the whole way from the reactants to the products, any desorption included, in eV", "methods_and_checks": ["Plane-wave PAW DFT on slabs in the DFT code, with no zero-point terms. A learned potential proposed the structures, r²SCAN+rVV10 converged them, and any other method is a single point on those. This sort of step missed our check against measurements. Against 6 measured barriers to the desorption of H₂ from Si, Ge and diamond, and of HCl and HBr from Ge, with zero-point terms added and the lowest of our mechanisms for each, r²SCAN+rVV10 was off by 0.33 eV on average (15% of their mean size), and too high in 4. On the same structures the error was 0.34 eV (15%) in HSE06-D3(BJ), 0.43 eV (19%) in rev-vdW-DF2, 0.49 eV (21%) in RPBE. Of 8 differences over 0.3 eV between those cases, r²SCAN+rVV10 had the right sign in 8, and was off by 0.63 eV (39%) on average. Most of the references rest on desorption peaks with an assumed prefactor, and are uncertain by about 15%. The largest misses, on diamond, are each for one mechanism. RPBE has no dispersion term, so can put a state that dispersion binds, as it does a large adsorbed molecule, far too high. The methods' agreement is therefore also counted without it."], "members": [{"member": "at two bonded surface atoms (In–Cl and P–H)", "r²SCAN+rVV10": 1.53, "HSE06-D3(BJ)": 1.56, "rev-vdW-DF2": 1.36, "RPBE": 1.25, "ωB97M-V": 1.65}, {"member": "at two top atoms that face each other across a trough (In–Cl and P–H)", "note": "Its own record lists a doubt.", "r²SCAN+rVV10": 1.38, "HSE06-D3(BJ)": 1.4, "rev-vdW-DF2": 1.23, "RPBE": 0.88, "ωB97M-V": 1.39}], "agreement": {"margin": 0.03, "all methods but RPBE": {"on_each_member's_sign": {"agree": 2, "disagree": 0}, "on_each_pair's_order": {"agree": 1, "disagree": 0}}, "all methods": {"on_each_member's_sign": {"agree": 2, "disagree": 0}, "on_each_pair's_order": {"agree": 1, "disagree": 0}}, "HSE06-D3(BJ) against r²SCAN+rVV10": {"on_each_member's_sign": {"agree": 2, "disagree": 0}, "on_each_pair's_order": {"agree": 1, "disagree": 0}, "mean_difference": 0.025, "mean_absolute_difference_as_percent_of_the_mean_size": 1.7, "mean_absolute_difference_in_changes_between_members_as_percent_of_their_mean_size": 6.7}, "rev-vdW-DF2 against r²SCAN+rVV10": {"on_each_member's_sign": {"agree": 2, "disagree": 0}, "on_each_pair's_order": {"agree": 1, "disagree": 0}, "mean_difference": -0.16, "mean_absolute_difference_as_percent_of_the_mean_size": 11.0, "mean_absolute_difference_in_changes_between_members_as_percent_of_their_mean_size": 13.3}, "ωB97M-V against r²SCAN+rVV10": {"on_each_member's_sign": {"agree": 2, "disagree": 0}, "on_each_pair's_order": {"agree": 1, "disagree": 0}, "mean_difference": 0.065, "mean_absolute_difference_as_percent_of_the_mean_size": 4.5, "mean_absolute_difference_in_changes_between_members_as_percent_of_their_mean_size": 73.3}, "RPBE against r²SCAN+rVV10": {"on_each_member's_sign": {"agree": 2, "disagree": 0}, "on_each_pair's_order": {"agree": 1, "disagree": 0}, "mean_difference": -0.39, "mean_absolute_difference_as_percent_of_the_mean_size": 26.8, "mean_absolute_difference_in_changes_between_members_as_percent_of_their_mean_size": 146.7}}}, {"quantity": "the reaction energy, in eV", "methods_and_checks": ["Plane-wave PAW DFT on slabs in the DFT code, with no zero-point terms. A learned potential proposed the structures, r²SCAN+rVV10 converged them, and any other method is a single point on those. This sort of step missed our check against measurements. Against 6 measured barriers to the desorption of H₂ from Si, Ge and diamond, and of HCl and HBr from Ge, with zero-point terms added and the lowest of our mechanisms for each, r²SCAN+rVV10 was off by 0.33 eV on average (15% of their mean size), and too high in 4. On the same structures the error was 0.34 eV (15%) in HSE06-D3(BJ), 0.43 eV (19%) in rev-vdW-DF2, 0.49 eV (21%) in RPBE. Of 8 differences over 0.3 eV between those cases, r²SCAN+rVV10 had the right sign in 8, and was off by 0.63 eV (39%) on average. Most of the references rest on desorption peaks with an assumed prefactor, and are uncertain by about 15%. The largest misses, on diamond, are each for one mechanism. RPBE has no dispersion term, so can put a state that dispersion binds, as it does a large adsorbed molecule, far too high. The methods' agreement is therefore also counted without it."], "members": [{"member": "at two bonded surface atoms (In–Cl and P–H)", "r²SCAN+rVV10": 1.53, "HSE06-D3(BJ)": 1.56, "rev-vdW-DF2": 1.36, "RPBE": 0.99, "ωB97M-V": 1.56}, {"member": "at two top atoms that face each other across a trough (In–Cl and P–H)", "note": "Its own record lists a doubt.", "r²SCAN+rVV10": 1.38, "HSE06-D3(BJ)": 1.4, "rev-vdW-DF2": 1.23, "RPBE": 0.84, "ωB97M-V": 1.39}], "agreement": {"margin": 0.03, "all methods but RPBE": {"on_each_member's_sign": {"agree": 2, "disagree": 0}, "on_each_pair's_order": {"agree": 1, "disagree": 0}}, "all methods": {"on_each_member's_sign": {"agree": 2, "disagree": 0}, "on_each_pair's_order": {"agree": 1, "disagree": 0}}, "HSE06-D3(BJ) against r²SCAN+rVV10": {"on_each_member's_sign": {"agree": 2, "disagree": 0}, "on_each_pair's_order": {"agree": 1, "disagree": 0}, "mean_difference": 0.025, "mean_absolute_difference_as_percent_of_the_mean_size": 1.7, "mean_absolute_difference_in_changes_between_members_as_percent_of_their_mean_size": 6.7}, "rev-vdW-DF2 against r²SCAN+rVV10": {"on_each_member's_sign": {"agree": 2, "disagree": 0}, "on_each_pair's_order": {"agree": 1, "disagree": 0}, "mean_difference": -0.16, "mean_absolute_difference_as_percent_of_the_mean_size": 11.0, "mean_absolute_difference_in_changes_between_members_as_percent_of_their_mean_size": 13.3}, "ωB97M-V against r²SCAN+rVV10": {"on_each_member's_sign": {"agree": 2, "disagree": 0}, "on_each_pair's_order": {"agree": 1, "disagree": 0}, "mean_difference": 0.02, "mean_absolute_difference_as_percent_of_the_mean_size": 1.4, "mean_absolute_difference_in_changes_between_members_as_percent_of_their_mean_size": 13.3}, "RPBE against r²SCAN+rVV10": {"on_each_member's_sign": {"agree": 2, "disagree": 0}, "on_each_pair's_order": {"agree": 1, "disagree": 0}, "mean_difference": -0.54, "mean_absolute_difference_as_percent_of_the_mean_size": 37.1, "mean_absolute_difference_in_changes_between_members_as_percent_of_their_mean_size": 0.0}}}]}